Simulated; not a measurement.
{"formula": "Rh5Ge7", "space_group": "I4mm", "property": "relaxed structure and formation energy", "method": {"name": "r²SCAN", "program": "dft", "known_error": "On alloys and other crystals with few anions or none in our tests, it missed measured formation enthalpies by 0.05 eV per atom and volumes by 1.5% on average. Its competing phases and elements may have used any of our builds. Put on one zero, their energies agreed within 0.13 meV per atom in nine of ten, but about one magnetic run in fifty ended in another state."}, "notes": ["A learned potential took the relaxation's first steps, and DFT finished it. No distortion of lower symmetry was looked for, except any that an order of spins or orbitals brings, so the crystal may be unstable against one.", "The hull is built from a list of measured and predicted phases of these elements, in the same method. Most of those were relaxed by a learned potential and then loosely by DFT, which in a few left the potential's cell as it was.", "In our tests the cohesive energies of 22 transition metals missed by 0.4 eV per atom on average, and a compound carries its elements' errors in proportion.", "The states at the Fermi level are averaged over about 0.1 eV.", "A label such as Rh1 counts that element's sites, in the structure's order.", "The formation energy is relative to fcc Rh and diamond Ge.", "Our list of phases has no other structure of this formula, so none was compared."], "structure": {"cell": {"a": 8.003, "c": 6.069}, "sites": [["Rh", "2a", 0, 0, 0], ["Rh", "8d", 0.2488, 0, 0.3432], ["Ge", "2a", 0, 0, 0.6098], ["Ge", "4b", 0, 0.5, 0.0949], ["Ge", "8c", 0.2145, 0.2145, 0.0146]], "relaxed_in": "r²SCAN", "before_relaxation": {"source": "a calculated one from the Alexandria database", "space_group": "I4mm", "cell": {"a": 8.096, "c": 6.114}, "sites": [["Rh", "2a", 0, 0, 0], ["Rh", "8d", 0.2479, 0, 0.3439], ["Ge", "2a", 0, 0, 0.6101], ["Ge", "4b", 0, 0.5, 0.0956], ["Ge", "8c", 0.2145, 0.2145, 0.0143]]}}, "values": {"formation_energy_eV_per_atom": -0.396, "energy_above_hull_meV_per_atom": 69, "cohesive_energy_eV_per_atom": 4.93, "band_gap_eV": 0.0, "states_at_fermi_level_per_eV_per_atom": 0.44, "unenhanced_sommerfeld_coefficient_mJ_per_K2_per_mol_of_atoms": 1.04, "density_g_per_cm3": 8.74, "volume_Å3_per_atom": 16.2, "magnetic_order": "none", "dimensions_of_bonding": 3, "is_polar": true, "nearest_neighbours_Å": {"Rh–Ge": 2.37}, "neighbours": {"Rh1": "5 Ge (1 at 2.37 and 4 at 2.43 Å) and 4 Rh at 2.88 Å", "Rh2": "7 Ge at 2.51 to 2.65 Å and 3 Rh (2 at 2.82 and 1 at 2.88 Å)", "Ge1": "5 Rh (1 at 2.37 and 4 at 2.57 Å)", "Ge2": "4 Rh (2 at 2.51 and 2 at 2.52 Å) and 4 Ge at 2.90 Å", "Ge3": "5 Rh (1 at 2.43, 2 at 2.53 and 2 at 2.65 Å) and 2 Ge at 2.90 Å"}, "lowest_mixture_of_other_formulas": [{"formula": "RhGe", "space_group": "Pnma", "share_of_atoms": 0.833, "formation_energy_eV_per_atom": -0.558, "structure_is_from": "the Materials Project"}, {"formula": "Ge", "share_of_atoms": 0.167}], "energy_above_that_mixture_meV_per_atom": 69}, "notes_on_the_results": {"notes": ["No lower state came from starting with parallel spins."]}, "run_times": {"relaxation_and_ground_state": ["The learned potential PET-MAD, first guess at the structure, which DFT may not use (12 atoms): 15 s on 4 vCPUs (AMD EPYC).", "r²SCAN single point, 5 runs (12 atoms): from 11 s (192 k-points, light settings) to 30 s (8×8×8 k-mesh) on 4 vCPUs (AMD EPYC), summing to 99 s.", "r²SCAN relaxation (12 atoms, 192 k-points, 5 steps): 10 s on 16 vCPUs (AMD EPYC).", "r²SCAN single point with band energies (12 atoms, 256 k-points, bands at 146 k-points): 23 s on 16 vCPUs (AMD EPYC).", "Together these used 16 vCPU-minutes."]}}